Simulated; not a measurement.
{"formula": "Co3GeSb5", "space_group": "P2/m", "property": "magnetic ground state among collinear orders", "method": {"name": "r²SCAN", "program": "dft", "known_error": "On metals of V to Ni other than oxides and halides in our tests, it told rightly whether a magnet has a net moment or is an antiferromagnet in 82 of 96, made strong magnets' net moments 14% too large on average, and gave moments to 13 of 22 that have no magnetic order. Its competing phases and elements may have used any of our builds. Put on one zero, their energies agreed within 0.13 meV per atom in nine of ten, but about one magnetic run in fifty ended in another state."}, "notes": ["The moments are spins alone, and a site's is that within a sphere whose radius is about 0.4 of its atom's shortest bond.", "A label such as Co1 counts that element's sites, in the structure's order.", "The values with spin–orbit coupling rest on a further run, with no atom moved and the spins started along c. All the others leave it out.", "The polarisation is averaged over about 0.1 eV.", "Moments that are too large can reverse the polarisation's sign, as they do in iron.", "r²SCAN puts the magnetic metals Cr, Fe and Co too low in energy beside many of their compounds, so one that has been made can seem unstable, most of all where that element is among its competing phases.", "In our tests r²SCAN made most magnetic metals' net moments too large, a few by over half. A weak moment can be several times too large, and even a large one may not be real."], "caution": "Some of these results are doubtful; see the notes after them.", "structure": {"cell": {"a": 5.632, "b": 3.235, "c": 19.17, "beta": 90.29}, "sites": [["Co", "1a", 0, 0, 0], ["Co", "1h", 0.5, 0.5, 0.5], ["Co", "2m", 0.0062, 0, 0.67], ["Co", "2n", 0.4912, 0.5, 0.8322], ["Ge", "2m", 0.1988, 0, 0.7858], ["Sb", "2m", 0.1822, 0, 0.1238], ["Sb", "2m", 0.194, 0, 0.4523], ["Sb", "2n", 0.3022, 0.5, 0.2833], ["Sb", "2n", 0.3061, 0.5, 0.9513], ["Sb", "2n", 0.3105, 0.5, 0.6206]], "relaxed_in": "r²SCAN", "starting_structure": "a calculated one from the Alexandria database"}, "values": {"magnetic_order": "ferrimagnetic", "kind_of_order_is_decided_in_this_method": false, "net_moment_μB_per_formula_unit": 0.3, "magnetisation_T": 0.02, "site_moments_μB": {"Co1": 0.73, "Co2": -0.03, "Co3": 0.75, "Co4": -0.77}, "spin_polarisation_at_fermi_level_percent": 5, "with_spin_orbit": {"sizes_of_spin_moments_μB": {"Co": {"from": 0.04, "to": 0.76}}, "net_spin_moment_μB_per_formula_unit": 0.32}, "without_it_on_the_same_k_points": {"sizes_of_spin_moments_μB": {"Co": {"from": 0.04, "to": 0.76}}, "net_spin_moment_μB_per_formula_unit": 0.32}, "list_of_orders": [{"order": "spins opposed in none of the Co3–Co4 pairs at 4.44 Å, all of the Co1–Co4 pairs at 4.55 Å and all of the Co3–Co4 pairs at 4.56 Å", "energy_meV_per_magnetic_atom": -5.4}, {"order": "the ground state's order (spins opposed in all of the Co3–Co4 pairs at 4.44 Å, all of the Co1–Co4 pairs at 4.55 Å and all of the Co3–Co4 pairs at 4.56 Å)", "energy_meV_per_magnetic_atom": -5.3}, {"order": "spins opposed in all of the Co3–Co4 pairs at 4.44 Å, none of the Co1–Co4 pairs at 4.55 Å and none of the Co3–Co4 pairs at 4.56 Å", "energy_meV_per_magnetic_atom": -5.2}, {"order": "parallel spins", "energy_meV_per_magnetic_atom": 0}]}, "ground_state": {"method": "r²SCAN", "program": "dft", "energy_above_hull_meV_per_atom": 99}, "notes_on_the_results": {"notes": ["By their coarse meshes of k-points, the list's energies can be several meV off.", "The magnetic order is undecided, since the lowest states are too close to rank with confidence. One of them has opposed spins and no net moment, and the values are for another. Spins are parallel out to 3.23 Å, and opposed in all of the Co3–Co4 pairs at 4.43 Å and in all of the Co1–Co4 pairs at 4.55 Å.", "This is the lowest state found from 39 collinear starts. The list's distances and energies, per magnetic atom, are from rougher runs with fewer k-points, on the structure relaxed from parallel spins. With the two compared states relaxed and with the full k-points, this state lies 4.4 meV per magnetic atom below parallel spins. The order that is lowest in the list ends 0.7 meV per magnetic atom above this one. The list leaves out further states, from −5.1 up. The atoms that count as magnetic here are 5/6 of the Co."]}}